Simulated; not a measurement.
{"formula": "K2Na3OsO6", "space_group": "C2/m", "property": "Bader charges", "method": {"name": "r²SCAN, with Bader's analysis of the density", "program": "our DFT code", "known_error": "In our tests on over 100 crystals, our DFT code's and VASP's mean charges of an element differed by 0.01 e in the median, and by about 0.3 e at most, in perchlorates, where our DFT code's match a calculation with all the electrons."}, "notes": ["Sites are numbered by element in the order of the structure's list, and are given only where an element's atoms differ by 0.05 e or more.", "A Bader charge is not an oxidation state: in a salt it's usually smaller, and in an alloy it also counts how the atoms share the space.", "Our own script averages the atoms' charges, and gives any maximum of the density on a bond between two like atoms of a non-metal or metalloid to those atoms.", "The values leave out spin–orbit coupling.", "The remaining notes are on the crystal's structure and ground state.", "The magnetic orders were compared without spin–orbit coupling, which is strong on Os, and can change which is lowest.", "r²SCAN can choose the wrong magnetic order, or give one to a crystal that really has none."], "caution": "The crystal's structure or ground state is in some doubt; see the notes after the results.", "values": {"mean_charges_e": {"K": 0.82, "Na": 0.88, "Os": 2.73, "O": -1.17}, "charges_of_unlike_sites_e": {"O1": -1.11, "O2": -1.19}, "mean_basin_volumes_Å3": {"K": 18.1, "Na": 9.1, "Os": 9.7, "O": 16.4}}, "structure": {"cell": {"a": 6.147, "b": 10.796, "c": 5.583, "beta": 112.29}, "sites": [["K", "4g", 0, 0.1699, 0], ["Na", "2c", 0, 0, 0.5], ["Na", "4h", 0, 0.3484, 0.5], ["Os", "2b", 0, 0.5, 0], ["O", "4i", 0.3164, 0, 0.1972], ["O", "8j", 0.1984, 0.3751, 0.2261]], "relaxed_in": "r²SCAN", "starting_structure": "a calculated one from the Alexandria database"}, "ground_state": {"method": "r²SCAN", "program": "our DFT code", "energy_above_hull_meV_per_atom": 47, "magnetic_order": "antiferromagnetic"}, "notes_on_the_results": {"notes": ["The remaining notes are on the crystal's structure and ground state.", "Without a U, the gap in r²SCAN of a compound with moments on an open d shell can be several times too narrow."]}, "run_times": {"this_property": ["Our DFT code, r²SCAN single point with Bader charges (24 atoms, 320 k-points, spin-polarised): 2.4 min on 16 vCPUs (Intel Xeon)."]}}